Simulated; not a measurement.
{"material": "amorphous Si₇₅C₂₅ at 2.384 g/cm³", "nominal_atomic_percent": {"C": 25.0, "Si": 75.0}, "how_its_cells_were_made": "Learned potentials (NEPs) cooled 6 melts of about 100 atoms (starting temperature 2800 to 3300 K) at 6.7 to 110 K/ps, at the stated density. Of several coolings of each, the amorphous one of lowest energy was annealed by the learned potential PET-MAD. The amorphous ones were 6 from the NEP fitted to PBEsol. VASP, in r²SCAN+rVV10 without spin, then relaxed each glass's atoms at 0 K. Springs hindered gas molecules from forming while it was hot. The density is an input. So fast a quench leaves far more dangling bonds than a real film has, and the composition may really crystallise or unmix.", "cell": "Number 2 of 6. One cell's values scatter about the glass's.", "atoms_in_the_cell": {"C": 25, "Si": 75}, "structure": {"method": "A learned potential's quench, last relaxed in r²SCAN+rVV10 by our DFT code.", "cubic_cell_side_angstrom": 11.879, "positions_angstrom": {"C": [[3.29, 4.61, 4.61], [4.42, 4.12, 0.27], [5.15, 4.47, 7.28], [0.95, 2.69, 4.01], [6.6, 1.91, 1.37], [5.17, 1.37, 7.98], [6.04, 4.44, 3.26], [2.63, 2.66, 6.77], [2.48, 6.96, 11.81], [7.85, 3.38, 8.1], [5.12, 7.0, 5.12], [5.24, 2.25, 5.16], [4.87, 11.73, 2.99], [5.24, 11.04, 5.85], [1.77, 4.75, 1.84], [4.11, 6.58, 2.2], [7.69, 0.9, 6.22], [11.67, 1.16, 6.35], [6.23, 10.78, 0.26], [3.67, 2.55, 2.52], [4.15, 0.89, 0.21], [3.01, 11.54, 7.7], [2.74, 0.53, 4.66], [5.96, 2.91, 10.31], [2.9, 1.83, 9.93]], "Si": [[4.01, 5.17, 8.68], [3.84, 7.51, 8.48], [1.81, 9.6, 2.59], [3.26, 1.54, 8.08], [10.31, 6.48, 6.52], [11.3, 1.94, 9.88], [4.23, 1.42, 3.89], [10.42, 4.2, 0.78], [5.65, 7.62, 1.8], [4.63, 5.68, 3.8], [6.11, 2.97, 8.44], [7.63, 6.53, 1.23], [5.44, 4.71, 10.69], [5.95, 10.7, 4.17], [10.32, 9.28, 0.29], [2.13, 5.6, 5.76], [6.74, 3.11, 4.49], [11.52, 0.36, 8.1], [3.44, 0.06, 10.6], [0.81, 4.13, 0.33], [4.73, 11.49, 8.69], [2.38, 3.66, 3.25], [3.28, 5.45, 0.91], [9.42, 3.01, 10.92], [9.26, 8.05, 1.96], [5.27, 3.33, 1.84], [0.77, 6.29, 2.5], [9.89, 10.46, 8.18], [4.3, 2.47, 11.07], [1.52, 1.72, 5.51], [2.56, 7.63, 1.79], [2.17, 9.22, 5.01], [6.12, 7.88, 8.05], [10.7, 2.79, 6.44], [8.57, 8.18, 4.36], [7.84, 1.82, 2.87], [4.11, 3.52, 5.95], [9.61, 3.36, 2.77], [2.91, 11.54, 2.94], [6.15, 8.33, 4.04], [2.72, 1.37, 1.31], [8.91, 9.77, 10.26], [8.29, 6.0, 5.27], [0.25, 9.9, 6.09], [0.67, 6.29, 11.17], [11.71, 3.75, 8.37], [10.75, 5.77, 8.84], [11.31, 3.75, 4.43], [5.57, 9.07, 11.78], [1.43, 2.13, 11.13], [0.39, 10.38, 0.71], [5.79, 0.92, 6.3], [7.44, 5.96, 10.79], [8.02, 11.3, 7.25], [8.25, 0.04, 4.51], [10.87, 6.54, 1.01], [11.75, 1.5, 2.96], [3.35, 11.12, 5.88], [7.3, 2.04, 11.42], [11.05, 11.87, 4.95], [1.99, 4.2, 7.67], [10.05, 8.82, 6.28], [7.51, 11.48, 11.14], [8.71, 4.51, 9.31], [6.04, 10.1, 7.3], [3.43, 7.5, 6.03], [5.52, 0.28, 1.27], [3.33, 8.34, 10.75], [1.82, 10.19, 10.61], [7.11, 8.18, 10.16], [0.06, 5.98, 4.77], [7.84, 5.1, 3.07], [8.35, 2.69, 6.51], [6.17, 6.04, 6.49], [1.39, 10.76, 8.26]]}}, "density": {"method": "It's an input.", "g_per_cm3": 2.38}, "pressure": {"method": "The static pressure at that density, in r²SCAN+rVV10 by our DFT code.", "known_error": "It was within 1.5 GPa of VASP's in 19 films. It depends on the quench, and isn't a prediction of a deposited film's stress.", "gpa": -3.5}, "thermal_conductivity": {"method": "Calculated by the harmonic theory of Allen and Feldman, in r²SCAN+rVV10 without spin, by our plane-wave PAW DFT code. That relaxed the cell's atoms again at its volume, to 0.003 eV/Å, and found its force constants by perturbation theory, at 500 eV and the k-point (¼, ¼, ¼). They were interpolated to 4×4×4 wavevectors. The long-ranged forces of the Born charges are left out in this cell, where the filled and empty levels at that k-point, which may be a defect's, lie within 0.5 eV, and the levels there are smeared by 0.05 eV. A mode's diffusivity sums its couplings to the others by the heat flux, and we gave that sum's delta function a Gaussian's standard deviation of 1.3 meV, which is four spacings of the lower half of the modes. The modes have Bose–Einstein statistics, and the structure is frozen at every temperature. Anharmonicity, the long free paths of sound waves, any electrons' heat and a film's interfaces are left out.", "known_error": "It failed its check, and can read far too low. For 17 films of silicon nitride, silicon and carbon at room temperature, it gave a median 0.7 of the measured value, and 0.4 to 1.0 for eight in ten. It told them apart no better than one constant does. Hydrogenated silicon came out at a third of the measured value, and a bulk diamond-like carbon at under a tenth. Three carbon films read 0.8 to 1.5 at room temperature, and 0.4 to 0.9 at 100 K.", "cautions": ["Some of these results are doubtful; see the notes after them."], "at_300_k_w_per_m_k": 0.721, "along_x_y_and_z_at_300_k_w_per_m_k": [0.657, 0.623, 0.884], "by_temperature_w_per_m_k": {"100 K": 0.375, "150 K": 0.529, "200 K": 0.624, "250 K": 0.683, "300 K": 0.721, "400 K": 0.765, "500 K": 0.788, "600 K": 0.801}, "notes_on_the_results": {"cautions": ["In this cell, halving or doubling the Gaussian changes the value at 100 K by 15%."]}}, "run_times": ["r²SCAN+rVV10 relaxation, perturbation theory and Allen–Feldman sums in our DFT code (100 atoms): 657 s on 16 vCPUs (AMD EPYC)."]}